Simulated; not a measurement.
{"formula": "CrSiAsO", "space_group": "Pmc2_1", "property": "lattice thermal conductivity", "of": {"temperature_K": 300}, "method": {"name": "the phonons' Boltzmann equation with three-phonon, four-phonon and isotope scattering but none by electrons or spins, and wave-like tunnelling between branches, on forces from r²SCAN", "program": "The DFT code, phono3py 4.13 and FourPhonon 1.3, with our own scripts for the force constants", "known_error": "In our test of r²SCAN near 300 K on 44 crystals that are bonded in three dimensions, it lay typically 13% above single crystals' measured values and 50% above polycrystals', and one in ten was off by a factor of 2. None of those was a metal or a magnet, or held hydrogen."}, "notes": ["The crystal is taken as perfectly ordered, and any mixing of its elements on one kind of site, as in a solid solution, would usually lower the conductivity, and greatly if their masses differ widely.", "The conductivity is a mean over directions, for the perfect lattice as it is at 0 K, whether or not that survives to this temperature.", "The force constants were fitted to the forces in 46 randomly displaced supercells, without the long-range forces of Born charges, which need a gap.", "The forces are those of the antiferromagnetic state that was calculated, at 0 K. Heat that the spins carry is left out, and so is their scattering of phonons. That scattering would lower the lattice's part, above all where the spins are disordered.", "In r²SCAN the crystal has no gap, or one of under 0.1 eV. Heat that electrons carry, which is most of a good metal's, is left out, and so is their scattering of phonons. In our test, InAs, InSb and black phosphorus, whose calculated gaps are under 0.1 eV, came within 13% of their measured conductivities. Cu, TiC and θ-TaN came within 15% of the lattice's part in published calculations that have that scattering, but W was 4 times as high. Al was about 2 to 3.5 times as high as published even without it. TiN, HfN, TaC and NbC, which were checked for their high values, were 4 to 9 times as high as published lattice parts.", "The strongest bonds set the cubic forces' share, which says little of a loosely held atom.", "The carriers' medians are weighted by the heat that each mode carries, and that of the free path needn't be the product of the other two. These medians follow whichever modes still carry the heat, so more scattering can raise them.", "Branches are counted from the lowest at each wavevector.", "The phonons' mesh has 405 wavevectors, and a listed mode's share of the heat is that of all its equivalent wavevectors together. The modes nearest Γ also stand for the longer waves that the mesh misses, so their shares, and those of the lowest frequencies, depend on the mesh.", "Tunnelling between branches is in the conductivity, and is left out of the shares of the heat and of the medians.", "An element's sites are numbered in the order in which the structure lists them.", "The heat capacity and the diffusivity too are the vibrations' alone.", "The supercells' electrons are smeared by 0.2 eV, which weakens any anomaly that comes from the Fermi surface.", "Wavevectors q are in the reciprocal axes of the conventional cell.", "The remaining notes are on the crystal's structure and ground state.", "The crystal's relaxation began in space group Pmc2_1 with 8 atoms in the primitive cell, and didn't keep that symmetry.", "r²SCAN can give a metal moments that are too large, or that the real one lacks, and can choose the wrong order."], "caution": "The crystal's structure or ground state is in some doubt; see the notes after the results.", "values": {"conductivity_W_per_m_K": 2.4, "conductivity_by_axis_W_per_m_K": {"a": 2.6, "b": 2.1, "c": 2.5}, "isotopically_pure_conductivity_W_per_m_K": 2.4, "conductivity_in_100_nm_grains_W_per_m_K": 1.8, "conductivity_by_axis_within_one_100_nm_grain_W_per_m_K": {"a": 2.0, "b": 1.6, "c": 2.0}, "frequency_below_which_heat_is_carried_in_100_nm_grains_cm-1": {"50%": 76, "90%": 197}, "percent_of_heat_by_the_lowest_three_branches_in_100_nm_grains": 54, "lattice_thermal_diffusivity_mm2_per_s": 1.1, "isochoric_heat_capacity_MJ_per_m3_K": 2.14, "heat_carriers": {"median_free_path_nm": 19, "median_speed_km_per_s": 2.9, "median_lifetime_ps": 6.3, "percent_of_heat_capacity_that_carries_half_the_heat": 0.6}, "frequency_below_which_heat_is_carried_cm-1": {"50%": 59, "90%": 174}, "percent_of_heat_by_frequency_cm-1": {"0 to 25": 7, "25 to 50": 36, "50 to 75": 19, "75 to 100": 10, "100 to 125": 7, "125 to 150": 7, "150 to 175": 5, "175 to 200": 3, "200 to 225": 2, "over 225": 5}, "percent_of_heat_by_branch": {"1": 14, "2": 33, "3": 18, "4": 4, "5": 3, "6": 3, "7 to 48": 25}, "modes_that_carry_the_most_heat": [{"branch": 3, "at": "q = (0, 1/9, 0)", "equivalent_wavevectors": 2, "frequency_cm-1": 41, "speed_km_per_s": 6.2, "lifetime_ps": 20, "percent_of_heat": 4.5}, {"branch": 1, "at": "q = (1/5, 0, 0)", "equivalent_wavevectors": 2, "frequency_cm-1": 27, "speed_km_per_s": 3.3, "lifetime_ps": 42, "percent_of_heat": 3.9}, {"branch": 2, "at": "q = (0, 1/9, 0)", "equivalent_wavevectors": 2, "frequency_cm-1": 19, "speed_km_per_s": 2.9, "lifetime_ps": 78, "percent_of_heat": 3.7}, {"branch": 2, "at": "q = (1/5, 0, 1/9)", "equivalent_wavevectors": 4, "frequency_cm-1": 34, "speed_km_per_s": 3.0, "lifetime_ps": 30, "percent_of_heat": 3.5}, {"branch": 2, "at": "q = (1/5, 1/9, 1/9)", "equivalent_wavevectors": 8, "frequency_cm-1": 44, "speed_km_per_s": 3.3, "lifetime_ps": 14, "percent_of_heat": 3.5}, {"branch": 3, "at": "q = (1/5, 1/9, 0)", "equivalent_wavevectors": 4, "frequency_cm-1": 59, "speed_km_per_s": 5.3, "lifetime_ps": 8.9, "percent_of_heat": 3.2}, {"branch": 3, "at": "q = (0, 0, 1/9)", "equivalent_wavevectors": 2, "frequency_cm-1": 40, "speed_km_per_s": 5.8, "lifetime_ps": 16, "percent_of_heat": 3.2}, {"branch": 2, "at": "q = (0, 0, 1/9)", "equivalent_wavevectors": 2, "frequency_cm-1": 24, "speed_km_per_s": 3.6, "lifetime_ps": 40, "percent_of_heat": 3.1}], "heat_capacity_weighted_anharmonic_linewidth_percent_of_frequency": 2.4, "cubic_forces_at_classical_thermal_displacements_percent_of_harmonic": 18, "four_phonon_percent_of_heat_carrying_phonons_scattering": 8, "tunnelling_percent_of_conductivity": 11}, "structure": {"cell": {"a": 7.86, "b": 5.767, "c": 5.637}, "sites": [["Cr", "4c", 0.2323, 0.1243, 0.8027], ["Si", "2a", 0, 0.4037, 0.7438], ["Si", "2b", 0.5, 0.2901, 0.3941], ["As", "2a", 0, 0.1874, 0.1454], ["As", "2b", 0.5, 0.3207, 0.9802], ["O", "4c", 0.3316, 0.149, 0.4821]], "relaxed_in": "r²SCAN", "starting_structure": "a calculated one from the Open Quantum Materials Database"}, "ground_state": {"method": "r²SCAN", "program": "dft", "energy_above_hull_meV_per_atom": 439, "magnetic_order": "antiferromagnetic"}, "notes_on_the_results": {"notes": ["The conductivity would be 9% higher without four-phonon scattering, and 1% lower in the relaxation-time approximation.", "Our own correction for the longest sound waves, which phono3py's mesh samples poorly, gives 14% of the conductivity.", "The grains' walls are taken to scatter every phonon. The conductivity in grains includes 0.28 W/(m K) of tunnelling, which was calculated again with the walls' scattering added to the modes' widths. The values by axis within one grain include tunnelling.", "Tunnelling isn't calculated again for the mean values without four-phonon scattering and with one isotope of each element, but is held at 0.27 W/(m K).", "By the fitted force constants, the lowest optical mode at Γ is 73 cm⁻¹, moving the atoms mostly along c, with 48% of its kinetic energy on Si (47% on Si1) and 44% on As (42% on As1); and the lowest mode of the waves that double the cell, at q = (0, 1/2, 0), is 55 cm⁻¹, moving the atoms mostly along c, with 48% of its kinetic energy on As (43% on As1), 25% on Cr and 21% on Si (19% on Si1). A mode can be low because its atoms are heavy, so these shares needn't show which atom is held most loosely.", "A separate calculation of its harmonic spectrum, by frozen waves, found no imaginary mode at its own wavevectors.", "The remaining notes are on the crystal's structure and ground state.", "Another structure of this formula, one from OQMD in space group Pmc2_1 too but with its atoms arranged differently, lies 15 meV per atom below the crystal.", "Against the structure on which the magnetic orders were first compared, the lowest one's relaxation strains the crystal by up to 4.0% and shifts atoms by up to 1.45 Å.", "The ground state's bands, in r²SCAN, touch or overlap only slightly, and that functional can close a real gap."]}, "run_times": {"this_property": ["Drawing of randomly displaced supercells: 3 s on 4 vCPUs (Intel Xeon).", "r²SCAN single point, 50 runs (spin-polarised): from 2.0 min (96 atoms, 12 k-points) to 15 min (160 atoms, 20 k-points) on 16 vCPUs, summing to 5.0 h.", "phono3py and FourPhonon, phonon Boltzmann transport with three-phonon scattering and randomly sampled four-phonon processes, after a fit of force constants to given forces (16 atoms, 405 three-phonon q-points): 4.2 min on 16 vCPUs (AMD EPYC).", "Together these used 82 vCPU-hours."]}}